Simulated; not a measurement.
{"formula": "Ca8Al2Si", "space_group": "Immm", "property": "relaxed structure and formation energy", "method": {"name": "r²SCAN", "program": "dft", "known_error": "On alloys and other crystals with few anions or none in our tests, it missed measured formation enthalpies by 0.05 eV per atom and volumes by 1.5% on average. Its competing phases and elements may have used any of our builds. Put on one zero, their energies agreed within 0.13 meV per atom in nine of ten, but about one magnetic run in fifty ended in another state."}, "notes": ["A learned potential took the relaxation's first steps, and DFT finished it. No distortion of lower symmetry was looked for, except any that an order of spins or orbitals brings, so the crystal may be unstable against one.", "The hull is built from a list of measured and predicted phases of these elements, in the same method. Most of those were relaxed by a learned potential and then loosely by DFT, which in a few left the potential's cell as it was.", "The states at the Fermi level are averaged over about 0.1 eV.", "A label such as Ca1 counts that element's sites, in the structure's order.", "The formation energy is relative to fcc Ca, fcc Al and diamond Si.", "Our list of phases has no other structure of this formula, so none was compared."], "caution": "Some of these results are doubtful; see the notes after them.", "structure": {"cell": {"a": 5.418, "b": 7.36, "c": 16.936}, "sites": [["Ca", "4g", 0, 0.2518, 0], ["Ca", "4i", 0, 0, 0.1972], ["Ca", "8l", 0, 0.2367, 0.3657], ["Al", "4j", 0.5, 0, 0.3187], ["Si", "2b", 0, 0.5, 0.5]], "relaxed_in": "r²SCAN", "before_relaxation": {"source": "a calculated one from the Alexandria database", "space_group": "Immm", "cell": {"a": 5.443, "b": 7.386, "c": 16.827}, "sites": [["Ca", "4g", 0, 0.2533, 0], ["Ca", "4i", 0, 0, 0.1942], ["Ca", "8l", 0, 0.2375, 0.364], ["Al", "4j", 0.5, 0, 0.3186], ["Si", "2b", 0, 0.5, 0.5]]}}, "values": {"formation_energy_eV_per_atom": -0.189, "energy_above_hull_meV_per_atom": 82, "cohesive_energy_eV_per_atom": 2.78, "band_gap_eV": 0.0, "states_at_fermi_level_per_eV_per_atom": 0.34, "unenhanced_sommerfeld_coefficient_mJ_per_K2_per_mol_of_atoms": 0.81, "density_g_per_cm3": 1.98, "volume_Å3_per_atom": 30.7, "magnetic_order": "ferromagnetic", "kind_of_order_is_decided_in_this_method": false, "net_moment_μB_per_formula_unit": 1.44, "dimensions_of_bonding": 3, "is_polar": false, "nearest_neighbours_Å": {"Ca–Si": 2.99, "Ca–Al": 3.32, "Ca–Ca": 3.34}, "neighbours": {"Ca1": "2 Si at 3.28 Å, 8 Ca at 3.54 to 3.82 Å and 2 Al at 3.57 Å", "Ca2": "8 Ca (2 at 3.34, 4 at 3.50 and 2 at 3.82 Å) and 4 Al (2 at 3.40 and 2 at 3.69 Å)", "Ca3": "1 Si at 2.99 Å, 3 Al (2 at 3.32 and 1 at 3.67 Å) and 6 Ca at 3.34 to 3.54 Å", "Al": "12 Ca at 3.32 to 3.69 Å [anticuboctahedron]", "Si": "8 Ca (4 at 2.99 and 4 at 3.28 Å) [cube]"}, "lowest_mixture_of_other_formulas": [{"formula": "Ca8Al3", "space_group": "P-1", "share_of_atoms": 0.667, "formation_energy_eV_per_atom": -0.185, "structure_is_from": "the Materials Project"}, {"formula": "Ca2Si", "space_group": "Pnma", "share_of_atoms": 0.273, "formation_energy_eV_per_atom": -0.544, "structure_is_from": "the Materials Project"}, {"formula": "Ca", "share_of_atoms": 0.061}], "energy_above_that_mixture_meV_per_atom": 82}, "notes_on_the_results": {"notes": ["The magnetic order is undecided, since a rougher run with opposed spins, which are slight within the atomic spheres, ended near or below parallel spins and wasn't followed up. DFT often gives a metal weak moments that the real one lacks, so this one's may not be real."]}, "run_times": {"relaxation_and_ground_state": ["The learned potential PET-MAD, first guess at the structure, which DFT may not use (11 atoms): 14 s on 4 vCPUs (AMD EPYC).", "r²SCAN single point, 7 runs (11 atoms): from 14 s (24 k-points, spin-polarised) to 47 s (120 k-points, spin-polarised, light settings) on 4 vCPUs, summing to 3.2 min.", "r²SCAN single point, 5 runs (spin-polarised): from 11 s (22 atoms, 60 k-points, light settings) to 24 s (11 atoms, 120 k-points, light settings) on 16 vCPUs (AMD EPYC), summing to 90 s.", "r²SCAN relaxation, 2 runs (11 atoms): 13 s (243 k-points, 5 steps) and 64 s (135 k-points, spin-polarised, 4 steps) on 16 vCPUs.", "r²SCAN single point with band energies (11 atoms, 243 k-points, bands at 110 k-points, spin-polarised): 20 s on 16 vCPUs (AMD EPYC).", "Together these used 63 vCPU-minutes."]}}